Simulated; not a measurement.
{"formula": "ZnO", "space_group": "P4_2/mnm", "property": "elastic stiffness", "method": {"name": "r²SCAN, from the stresses under strains of about 1% with the atoms relaxed, at 0 K", "program": "dft", "known_error": "In our tests of r²SCAN on semiconductors and insulators without moments, the bulk modulus was typically 6% from the measured one (167 crystals), and the shear modulus 4%, mostly too high (57)."}, "notes": ["The constants are the independent ones, in Voigt's notation, with x along a and y in the plane of a and b.", "The first three moduli are a polycrystal's, as Hill's means of Reuss's and Voigt's bounds, and they give the sound speeds and the Debye temperature. The hydrostatic bulk modulus is a single crystal's, in the limit of zero pressure. The minimum conductivity is Cahill's estimate of what vibrations alone would carry in the same solid fully disordered, at high temperature, and isn't the crystal's.", "An elastically stable crystal can still have unstable vibrations.", "The remaining notes are on the crystal's structure and ground state.", "The gap of an oxide of Zn, Cd, In or tetravalent Sn in r²SCAN is often half the real one."], "caution": "The crystal's structure or ground state is in some doubt; see the notes after the results.", "values": {"bulk_modulus_GPa": 138, "shear_modulus_GPa": 34.3, "young_modulus_GPa": 95.0, "poisson_ratio": 0.38, "elastically_stable": true, "elastic_constants_GPa": {"C11": 156, "C12": 110, "C13": 127, "C33": 241, "C44": 33.2, "C66": 47.6}, "density_g_per_cm3": 5.47, "hydrostatic_bulk_modulus_GPa": 133, "bulk_modulus_bounds_GPa": [133, 142], "shear_modulus_bounds_GPa": [33.1, 35.5], "universal_anisotropy_index": 0.43, "bulk_over_shear_modulus": 4.01, "young_moduli_along_x_y_z_GPa": [68.8, 68.8, 120], "linear_compressibilities_along_x_y_z_per_TPa": [3.56, 3.56, 0.4], "longitudinal_sound_speed_km_per_s": 5.79, "transverse_sound_speed_km_per_s": 2.5, "mean_sound_speed_km_per_s": 2.83, "debye_temperature_K": 364, "minimum_lattice_thermal_conductivity_W_per_m_K": 1.1}, "measured": ["Measured on ZnO (wurtzite, P63mc): Debye temperature 400 K (300 K).", "Measured on ZnO (wurtzite, P63mc): Debye temperature 415.8 K (single crystal, 293 K, from elastic constants, ultrasonic pulse).", "Measured on ZnO (wurtzite, P63mc): Debye temperature 416 K (calorimetric, low-temperature limit).", "Measured on ZnO (zincite, P63mc): Poisson's ratio 0.357 (polycrystal, 298 K, 99% dense, ultrasonic interferometry).", "Measured on ZnO (hexagonal, P63mc): Poisson's ratio 0.358 (293 K, polycrystal average from single-crystal data).", "Measured on ZnO (P63mc): Young's modulus 123 GPa (298 K, isotropic average from single-crystal elastic constants).", "Measured on ZnO (P63mc): Young's modulus 123 GPa.", "Measured on ZnO (hexagonal, P63mc): bulk modulus 143 GPa (polycrystal, 293 K).", "Measured on ZnO (hexagonal, P63mc): bulk modulus 143 GPa (293 K, polycrystal average from single-crystal data).", "Measured on ZnO (zincite, P63mc): bulk modulus 139.4 GPa (polycrystal, 298 K, adiabatic, 99% dense, ultrasonic interferometry).", "Measured on ZnO (zincite, P63mc): density 5.675 g/cm³ (at STP).", "Measured on ZnO (P63mc): density 5.61 g/cm³ (theoretical density).", "Measured on ZnO (zincite, P63mc): density 5.61 g/cm³.", "Measured on ZnO (P63mc): longitudinal speed of sound 6.4 km/s (300 K).", "Measured on ZnO (P63mc): shear modulus 45.5 GPa (298 K, isotropic average from single-crystal elastic constants).", "Measured on ZnO (zincite, P63mc): shear modulus 44.2 GPa (polycrystal, 298 K, 99% dense, ultrasonic interferometry).", "Measured on ZnO (P63mc): shear modulus 47 GPa.", "Measured on ZnO (P63mc): transverse speed of sound 2868 m/s (ceramic, conventionally sintered, extrapolated to zero porosity, ultrasonic velocity).", "Measured on ZnO (wurtzite, P63mc): transverse speed of sound 2945 m/s."], "structure": {"cell": {"a": 5.513, "c": 3.249}, "sites": [["Zn", "4f", 0.1817, 0.1817, 0], ["O", "4g", 0.1826, 0.8174, 0]], "relaxed_in": "r²SCAN", "starting_structure": "a calculated one from the Open Quantum Materials Database"}, "ground_state": {"method": "r²SCAN", "program": "dft", "energy_above_hull_meV_per_atom": 33, "magnetic_order": "none"}, "notes_on_the_results": {"notes": ["The remaining notes are on the crystal's structure and ground state.", "The crystal lies 33 meV per atom above another structure of this formula, a measured one (COD 2300450) in space group P6_3mc."]}, "run_times": {"this_property": ["r²SCAN relaxation in a fixed cell for the elastic constants, 5 runs (8 atoms, 180 k-points): from 8 s (1 step) to 15 s (4 steps) on 4 vCPUs (AMD EPYC), summing to 58 s."]}}